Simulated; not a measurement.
{"formula": "Y2CuAl", "space_group": "P4/mmm", "property": "relaxed structure and formation energy", "method": {"name": "r²SCAN", "program": "dft", "known_error": "On alloys and other crystals with few anions or none in our tests, it missed measured formation enthalpies by 0.05 eV per atom and volumes by 1.5% on average. Its competing phases and elements may have used any of our builds. Put on one zero, their energies agreed within 0.13 meV per atom in nine of ten, but about one magnetic run in fifty ended in another state."}, "notes": ["A learned potential took the relaxation's first steps, and DFT finished it. No distortion of lower symmetry was looked for, except any that an order of spins or orbitals brings, so the crystal may be unstable against one.", "The hull is built from a list of measured and predicted phases of these elements, in the same method. Most of those were relaxed by a learned potential and then loosely by DFT, which in a few left the potential's cell as it was.", "In our tests the cohesive energies of 22 transition metals missed by 0.4 eV per atom on average, and a compound carries its elements' errors in proportion.", "The states at the Fermi level are averaged over about 0.1 eV.", "The formation energy is relative to hcp Y (ferromagnetic in r²SCAN, unlike the real metal; the moments lower that metal by about 40 meV per Y atom), fcc Cu and fcc Al."], "caution": "Some of these results are doubtful; see the notes after them.", "structure": {"cell": {"a": 3.48, "c": 7.348}, "sites": [["Y", "2g", 0, 0, 0.2349], ["Cu", "1c", 0.5, 0.5, 0], ["Al", "1d", 0.5, 0.5, 0.5]], "relaxed_in": "r²SCAN", "before_relaxation": {"source": "a calculated one from the Alexandria database", "space_group": "P4/mmm", "cell": {"a": 3.491, "c": 7.372}, "sites": [["Y", "2g", 0, 0, 0.2364], ["Cu", "1c", 0.5, 0.5, 0], ["Al", "1d", 0.5, 0.5, 0.5]]}}, "values": {"formation_energy_eV_per_atom": -0.333, "energy_above_hull_meV_per_atom": 35, "cohesive_energy_eV_per_atom": 4.26, "band_gap_eV": 0.0, "states_at_fermi_level_per_eV_per_atom": 0.65, "unenhanced_sommerfeld_coefficient_mJ_per_K2_per_mol_of_atoms": 1.54, "density_g_per_cm3": 5.01, "volume_Å3_per_atom": 22.25, "magnetic_order": "none", "dimensions_of_bonding": 3, "is_polar": false, "nearest_neighbours_Å": {"Y–Cu": 3.01, "Y–Al": 3.14}, "neighbours": {"Y": "4 Cu at 3.01 Å, 4 Al at 3.14 Å and 5 Y (1 at 3.45 and 4 at 3.48 Å)", "Cu": "8 Y at 3.01 Å and 4 Cu at 3.48 Å", "Al": "8 Y at 3.14 Å"}, "shortest_distances_of_other_pairs_Å": {"Al–Al": 3.48, "Cu–Al": 3.67}, "lowest_mixture_of_other_formulas": [{"formula": "Y3Al2", "space_group": "I4/mcm", "share_of_atoms": 0.417, "formation_energy_eV_per_atom": -0.4, "structure_is_by_analogy": true}, {"formula": "YCu", "space_group": "Pnma", "share_of_atoms": 0.333, "formation_energy_eV_per_atom": -0.242, "structure_is_from": "the Materials Project"}, {"formula": "YCuAl", "space_group": "P-62m", "share_of_atoms": 0.25, "formation_energy_eV_per_atom": -0.483, "structure_is_from": "the Materials Project"}], "energy_above_that_mixture_meV_per_atom": 35}, "notes_on_the_results": {"notes": ["Learned potentials relaxed some other structures of this formula and put them higher, and DFT didn't calculate them, so one may still be lower. The nearest is in space group Fm-3m, and is estimated to lie about 25 meV per atom higher.", "The relaxed crystal is itself among the listed phases, one from Alexandria.", "No lower state came from starting with parallel or opposed spins."]}, "run_times": {"relaxation_and_ground_state": ["The learned potential PET-MAD, first guess at the structure, which DFT may not use (4 atoms): 15 s on 4 vCPUs (AMD EPYC).", "r²SCAN single point, 12 runs: from 5 s (4 atoms, 392 k-points, light settings) to 15 s (8 atoms, 196 k-points, spin-polarised, light settings) on 4 vCPUs (AMD EPYC), summing to 1.9 min.", "r²SCAN relaxation (4 atoms, 432 k-points, 5 steps): 12 s on 4 vCPUs (AMD EPYC).", "r²SCAN relaxation (4 atoms, 2,352 k-points, 5 steps): 11 s on 16 vCPUs (AMD EPYC).", "r²SCAN single point with band energies (4 atoms, 486 k-points, bands at 228 k-points): 13 s on 4 vCPUs (AMD EPYC).", "Together these used 13 vCPU-minutes."]}}